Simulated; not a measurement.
{"formula": "Hf3Co2Pd", "space_group": "P4/mmm", "property": "magnetic moments under pressure", "method": {"name": "r²SCAN, from cells of slightly less and more volume with the shape and atoms relaxed, at 0 K", "program": "dft", "known_error": "In our tests of r²SCAN on three strongly magnetic metals, the net moment's fall with pressure was within 12% of the measured one in two of them, but three times too small in YFe₂, and in 29 crystals whose d ln m/d ln V was 1 or more, another meta-GGA found no magnetic order in half, and typically differed by a factor of two in the rest."}, "notes": ["The values leave out spin–orbit coupling.", "The remaining notes are on the crystal's structure and ground state.", "r²SCAN puts the magnetic metals Cr, Fe and Co too low in energy beside many of their compounds, so one that has been made can seem unstable, most of all where that element is among its competing phases.", "r²SCAN can give a metal moments that are too large, or that the real one lacks, and can choose the wrong order."], "structure": {"cell": {"a": 3.175, "c": 9.912}, "sites": [["Hf", "1a", 0, 0, 0], ["Hf", "2g", 0, 0, 0.32], ["Co", "2h", 0.5, 0.5, 0.1598], ["Pd", "1d", 0.5, 0.5, 0.5]], "relaxed_in": "r²SCAN", "starting_structure": "a calculated one from the Alexandria database"}, "values": {"log_moment_slope_with_log_volume": 1.59, "hydrostatic_bulk_modulus_GPa": 152}, "ground_state": {"method": "r²SCAN", "program": "dft", "energy_above_hull_meV_per_atom": 36, "magnetic_order": "antiferromagnetic"}, "notes_on_the_results": {"notes": ["With 2% less and more volume (steps of 0.02 in ln V), and the shape and atoms relaxed, in the same magnetic order, the pressure changes by +3.16 and −2.92 GPa, which is a bulk modulus of 152 GPa. Each 1% of volume changes a by 0.38% and c by 0.24%.", "The integral of the spin density's size, which is 0.68 μB per atom, changes by −3.25% when squeezed and by +3.13% when stretched, so d ln m/d ln V is 1.59."]}, "run_times": {"this_property": ["r²SCAN relaxation in a fixed cell, 7 runs (12 atoms, 484 k-points, spin-polarised): from 35 s (1 step) to 2.7 min (3 steps) on 16 vCPUs (Intel Xeon), summing to 7.5 min."]}}